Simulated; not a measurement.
{"formula": "ThNI", "space_group": "P4/nmm", "property": "lattice thermal conductivity", "of": {"temperature_K": 300}, "method": {"name": "the phonons' Boltzmann equation with three-phonon, four-phonon and isotope scattering, and wave-like tunnelling between branches, on forces from r²SCAN+rVV10", "program": "Our DFT code, phono3py 4.13 and FourPhonon 1.3, with our own scripts for the force constants", "known_error": "In our test of r²SCAN+rVV10 near 300 K on 14 crystals of layers or chains, and none of molecules, it was typically a factor of 1.4 from the measured value, and mostly too high."}, "notes": ["The crystal is taken as perfectly ordered, and any mixing of its elements on one kind of site, as in a solid solution, would usually lower the conductivity, and greatly if their masses differ widely.", "The conductivity is a mean over directions, for the perfect lattice as it is at 0 K, whether or not that survives to this temperature.", "The force constants were fitted to the forces in 108 randomly displaced supercells, with Born charges found by perturbation theory in our DFT code with r²SCAN.", "Across weak bonds the value is the least sure: in three layered crystals, other random supercells moved it by 11 to 24%, and the ratio of the best direction to the worst by up to 37%.", "The strongest bonds set the cubic forces' share, which says little of a loosely held atom.", "The carriers' medians are weighted by the heat that each mode carries, and that of the free path needn't be the product of the other two. These medians follow whichever modes still carry the heat, so more scattering can raise them.", "The carriers' speed along a direction is only its part that way, and the figures that name no direction are of the mean.", "Branches are counted from the lowest at each wavevector.", "The phonons' mesh has 2,023 wavevectors, and a listed mode's share of the heat is that of all its equivalent wavevectors together. The modes nearest Γ also stand for the longer waves that the mesh misses, so their shares, and those of the lowest frequencies, depend on the mesh.", "Tunnelling between branches is in the conductivity, and is left out of the shares of the heat and of the medians.", "The grains' walls are taken to scatter every phonon. The values by axis within one grain include tunnelling.", "Wavevectors q are in the reciprocal axes of the conventional cell.", "The vibrations are calculated without spin–orbit coupling, which can shift them with such heavy atoms.", "The remaining notes are on the crystal's structure and ground state.", "The gap in r²SCAN+rVV10 is typically 20 to 30% too narrow, by our tests.", "With spin–orbit coupling a gap in r²SCAN+rVV10 is usually too narrow, so it needn't be nearer the real one than the gap without."], "caution": "Some of these results are doubtful; see the notes after them.", "values": {"conductivity_W_per_m_K": 8.8, "conductivity_by_axis_W_per_m_K": {"a": 13, "b": 13, "c": 1.1}, "isotopically_pure_conductivity_W_per_m_K": 8.8, "conductivity_in_100_nm_grains_W_per_m_K": 6.1, "conductivity_by_axis_within_one_100_nm_grain_W_per_m_K": {"a": 8.8, "b": 8.8, "c": 0.74}, "frequency_below_which_heat_is_carried_in_100_nm_grains_cm-1": {"50%": 73, "90%": 421}, "percent_of_heat_by_the_lowest_three_branches_in_100_nm_grains": 48, "lattice_thermal_diffusivity_mm2_per_s": 6.3, "isochoric_heat_capacity_MJ_per_m3_K": 1.39, "heat_carriers": {"median_free_path_nm": 32, "median_speed_km_per_s": 2.2, "median_lifetime_ps": 17, "percent_of_heat_capacity_that_carries_half_the_heat": 5.7}, "heat_carriers_along_the_best_direction": {"median_speed_km_per_s": 1.8, "median_lifetime_ps": 17, "percent_of_heat_capacity_that_carries_half_the_heat": 3.9}, "heat_carriers_along_the_worst_direction": {"median_speed_km_per_s": 0.66, "median_lifetime_ps": 19, "percent_of_heat_capacity_that_carries_half_the_heat": 1.1}, "frequency_below_which_heat_is_carried_cm-1": {"50%": 62, "90%": 402}, "percent_of_heat_by_frequency_cm-1": {"0 to 50": 39, "50 to 100": 36, "100 to 150": 6, "150 to 200": 2, "200 to 250": 0, "250 to 300": 0, "300 to 350": 0, "350 to 400": 7, "400 to 450": 6, "over 450": 5}, "percent_of_heat_by_branch": {"1": 18, "2": 20, "3": 23, "4": 5, "5": 3, "6": 3, "7 to 18": 29}, "modes_that_carry_the_most_heat": [{"branch": 3, "at": "q = (1/17, 0, 0)", "equivalent_wavevectors": 4, "frequency_cm-1": 20, "speed_km_per_s": 4.2, "lifetime_ps": 180, "percent_of_heat": 3.2}, {"branch": 3, "at": "q = (1/17, 0, 1/7)", "equivalent_wavevectors": 8, "frequency_cm-1": 22, "speed_km_per_s": 3.8, "lifetime_ps": 73, "percent_of_heat": 2.0}, {"branch": 2, "at": "q = (1/17, 1/17, 0)", "equivalent_wavevectors": 4, "frequency_cm-1": 18, "speed_km_per_s": 2.6, "lifetime_ps": 180, "percent_of_heat": 1.1}, {"branch": 2, "at": "q = (1/17, 0, 0)", "equivalent_wavevectors": 4, "frequency_cm-1": 14, "speed_km_per_s": 2.8, "lifetime_ps": 130, "percent_of_heat": 1.1}, {"branch": 2, "at": "q = (1/17, 1/17, 1/7)", "equivalent_wavevectors": 8, "frequency_cm-1": 19, "speed_km_per_s": 2.5, "lifetime_ps": 86, "percent_of_heat": 0.9}, {"branch": 2, "at": "q = (1/17, 0, 1/7)", "equivalent_wavevectors": 8, "frequency_cm-1": 16, "speed_km_per_s": 2.6, "lifetime_ps": 67, "percent_of_heat": 0.9}, {"branch": 3, "at": "q = (2/17, 0, 1/7)", "equivalent_wavevectors": 8, "frequency_cm-1": 40, "speed_km_per_s": 3.6, "lifetime_ps": 46, "percent_of_heat": 0.9}, {"branch": 3, "at": "q = (1/17, 1/17, 1/7)", "equivalent_wavevectors": 8, "frequency_cm-1": 30, "speed_km_per_s": 3.9, "lifetime_ps": 33, "percent_of_heat": 0.8}], "heat_capacity_weighted_anharmonic_linewidth_percent_of_frequency": 0.8, "cubic_forces_at_classical_thermal_displacements_percent_of_harmonic": 12, "four_phonon_percent_of_heat_carrying_phonons_scattering": 13, "tunnelling_percent_of_conductivity": 1}, "structure": {"origin_choice": 2, "cell": {"a": 4.108, "c": 9.268}, "sites": [["Th", "2c", 0.25, 0.25, 0.1227], ["N", "2a", 0.75, 0.25, 0], ["I", "2c", 0.25, 0.25, 0.6643]], "relaxed_in": "r²SCAN+rVV10", "starting_structure": "a calculated one from the Materials Project"}, "ground_state": {"method": "r²SCAN+rVV10", "program": "our DFT code", "energy_above_hull_meV_per_atom": 0, "magnetic_order": "none"}, "repeats": [{"of": "the phonons' Boltzmann equation", "report": ["Lattice thermal conductivity at 300 K: 8.89 W/(m K), as a mean over directions. phono3py solved the phonons' Boltzmann equation with three-phonon and isotope scattering, and FourPhonon's rates of four-phonon scattering. The force constants were fitted to the forces of VASP's r²SCAN+rVV10 in 108 randomly displaced supercells, with Born charges found by perturbation theory in our DFT code with r²SCAN. VASP repeated the displaced supercells, on our DFT code's structure, and its restoring forces differ by 1.3%. The whole fit was made again, to its forces alone.", "It is 12.8 in the plane of a and b, and 1.09 along c. Across weak bonds the value is the least sure: in three layered crystals, other random supercells moved it by 11 to 24%, and the ratio of the best direction to the worst by up to 37%.", "The heat capacity is 1.38 MJ/(m³ K). In displacements as large as classical thermal motion's, the cubic forces are 12% of the harmonic ones. The strongest bonds set that figure, which says little of a loosely held atom. Over all the modes, most of which carry little heat, the phonons' widths are on average 0.8% of their frequencies. Four-phonon collisions make 13% of the scattering of those that carry the heat.", "Half of the heat is carried by phonons below 62 cm⁻¹, and nine tenths below 405, in a spectrum that reaches 662 and whose widest gap runs from 194 to 349. Half is carried by free paths of over 33 nm, in modes that hold 5.8% of the heat capacity. Half is carried by phonons that are faster than 2.2 km/s, and half by those that live longer than 17 ps. These medians follow whichever modes still carry the heat, so more scattering can raise them. Those figures are of the mean over directions. In the worst one, half of the heat is carried by modes that hold 1.1% of the heat capacity, and the carriers' velocities have a median component that way of 0.66 km/s, and their lifetimes a median of 20 ps. In the best, those are 3.9%, 1.8 km/s and 17 ps.", "It would be 24% higher without four-phonon scattering, the same with one isotope of each element, and 8% lower by relaxation times, which treat every collision as resisting the flow. Tunnelling between modes gives 1% of it, or 0.06 W/(m K), which is left out of the shares of the heat above. Our own correction for the longest sound waves, which phono3py's mesh samples poorly, gives 5% of it. In grains of 100 nm, whose walls scatter every phonon, it is 6.16 W/(m K), or 69% as much.", "Any Born charges are our DFT code's, and the same programs solved the Boltzmann equation for both."], "run_times": {"this_calculation": ["phono3py and FourPhonon, phonon Boltzmann transport with three-phonon scattering and randomly sampled four-phonon processes, after a fit of force constants to given forces (6 atoms, 2,023 three-phonon q-points): 4.0 min on 16 vCPUs (AMD EPYC)."]}}], "notes_on_the_results": {"notes": ["The conductivity would be 25% higher without four-phonon scattering, and 8% lower in the relaxation-time approximation.", "Our own correction for the longest sound waves, which phono3py's mesh samples poorly, gives 5% of the conductivity.", "By the fitted force constants, the lowest optical mode at Γ is 63 cm⁻¹, moving the atoms mostly perpendicular to c, with 99% of its kinetic energy on I; and the lowest mode of the waves that double the cell, at Z, is 17 cm⁻¹, moving the atoms mostly perpendicular to c, with 72% of its kinetic energy on Th and 25% on I. Under 40 cm⁻¹ the fit can be off by tens of cm⁻¹, and can hide a weak instability. A mode can be low because its atoms are heavy, so these shares needn't show which atom is held most loosely.", "A separate calculation of its harmonic spectrum, by frozen waves, found no imaginary mode at its own wavevectors."]}, "run_times": {"this_property": ["Our DFT code, r²SCAN+rVV10 single point, 84 runs: from 11 s (18 atoms, 6 k-points) to 34 s (24 atoms, 12 k-points) on 4 vCPUs (AMD EPYC), summing to 30 min.", "Our DFT code, r²SCAN+rVV10 single point, 28 runs (30 atoms): from 7 s to 12 s (both of those: 2×2×2 k-mesh) on 16 vCPUs (AMD EPYC), summing to 4.7 min.", "Our DFT code, r²SCAN DFPT permittivity and Born charges with their ground state (6 atoms, 64 k-points, further k-points of its own for the field's response): 27 s on 4 vCPUs (AMD EPYC).", "phono3py and FourPhonon, phonon Boltzmann transport with three-phonon scattering and randomly sampled four-phonon processes, after a fit of force constants to given forces (6 atoms, 2,023 three-phonon q-points): 3.1 min on 16 vCPUs (AMD EPYC)."]}}